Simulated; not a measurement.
{"formula": "Ni8Zn", "space_group": "I4/mmm", "property": "electric field gradients and quadrupole couplings", "method": {"name": "r²SCAN", "program": "our DFT code", "known_error": "In our tests on 74 crystals, none a known magnet or with a U, 83 quadrupole couplings lay typically 10% from the measured ones, but small ones can be far off, and in four salts with nearly degenerate d orbitals Fe's Mössbauer splittings were mostly 1.6 to 3 times too large."}, "notes": ["The gradients are for atoms at rest. Vzz is the tensor's principal value of largest size. A coupling is the size of eQVzz/h, for the isotope's tabulated quadrupole moment Q (Stone, IAEA, INDC(NDS)-0833, 2021). A site's number counts its element's sites in the structure's order.", "The gradients are those of the magnetic state, whose order, uneven filling of the orbitals or slight distortion can give a site a gradient or an asymmetry that the structure's symmetry forbids. Where it makes a site's atoms differ, the largest is given. An NQR line leaves out the hyperfine field of that order, which would split it.", "The remaining notes are on the crystal's structure and ground state.", "r²SCAN can give a metal moments that are too large, or that the real one lacks, and can choose the wrong order."], "caution": "Some of these results are doubtful; see the notes after them.", "structure": {"cell": {"a": 7.424, "c": 3.497}, "sites": [["Ni", "8h", 0.3311, 0.3311, 0], ["Ni", "8i", 0.3354, 0, 0], ["Zn", "2a", 0, 0, 0]], "relaxed_in": "r²SCAN", "starting_structure": "a calculated one from the Alexandria database"}, "values": {"sites": {"Ni1": {"Vzz_1e21_V_per_m2": 1.73, "asymmetry": 0.06, "isotope": "61Ni", "quadrupole_coupling_size_MHz": 6.77, "highest_NQR_line_MHz": 3.39}, "Ni2": {"Vzz_1e21_V_per_m2": -0.87, "asymmetry": 0.83, "isotope": "61Ni", "quadrupole_coupling_size_MHz": 3.39, "highest_NQR_line_MHz": 1.88}, "Zn": {"Vzz_1e21_V_per_m2": 0.02}}}, "ground_state": {"method": "r²SCAN", "program": "our DFT code", "energy_above_hull_meV_per_atom": 22, "magnetic_order": "ferromagnetic"}, "notes_on_the_results": {"notes": ["The gradient at Ni1 and Ni2 is less sure than the known error says. In our repeats of gradients over 0.3 × 10²¹ V/m² that passed our other checks, our DFT code's and VASP's sizes differed by over a quarter at 17 of 48 sites of Ni and 12 of 44 of Ir, against 4% of all others.", "At Ni1 and Ni2, a coarser mesh of k-points may change the gradient by up to a quarter, or by 0.04 × 10²¹ V/m² where it is small.", "At Zn the asymmetry comes out as 0.00, with Vzz along c, and 67Zn's coupling and highest NQR line as 0.063 and 0.019 MHz. Only Vzz is given as a value, and it shows only that the gradient is near zero, since in a metal so small a one may be mostly the k-mesh's noise.", "Where the asymmetry is near 1, Vzz's sign and axis say little."]}, "run_times": {"this_property": ["Our DFT code, r²SCAN single point with electric field gradients, 2 runs (9 atoms, spin-polarised): 33 s (2,187 k-points) and 55 s (3,993 k-points) on 16 vCPUs (AMD EPYC)."]}}